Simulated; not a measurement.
{"formula": "BaCaMgBi2", "space_group": "Cmc2_1", "property": "second-order optical susceptibility", "method": {"name": "r²SCAN perturbation theory to third order, for the electrons at low frequency with the ions held, on the structure from r²SCAN+rVV10", "program": "The DFT code, with our own scripts for the figures over directions", "known_error": "In our tests on CdTe, ZnGeP₂, GaAs and ZnO, whose gaps in r²SCAN are under 1.5 eV, the largest entries were 1.2, 1.2, 1.35 and 3.2 times those measured with infrared light (ZnO's by Zu et al., arXiv:2304.14532), and a smaller entry was far rougher."}, "notes": ["The response has local fields but no excitons, and keeps r²SCAN's own gap, which is about 0.5 eV on its k-mesh, though a mesh can miss the band edges.", "d is half of χ⁽²⁾, in Voigt's notation with x, y and z along a, b and c. Symmetry, and Kleinman's at low frequency, gives the entries that aren't listed, and all change sign in the inverted crystal.", "A powder's d is Kurtz and Perry's root mean square over orientations, which ignores phase matching. The largest d is a size, without its sign.", "The tests that give the known error had no compound of Bi.", "The remaining notes are on the crystal's structure and ground state.", "Without spin–orbit coupling, the gap in r²SCAN+rVV10 of a compound of Pb, Bi or Po can be far wider than the real one, as it is in PbTe and Bi₂Te₃.", "With spin–orbit coupling a gap in r²SCAN+rVV10 is usually too narrow, so it needn't be nearer the real one than the gap without."], "caution": "Some of these results are doubtful; see the notes after them.", "structure": {"cell": {"a": 4.859, "b": 18.966, "c": 7.509}, "sites": [["Ba", "4a", 0, 0.1978, 0], ["Ca", "4a", 0, 0.0195, 0.2917], ["Mg", "4a", 0, 0.4067, 0.1185], ["Bi", "4a", 0, 0.1655, 0.5151], ["Bi", "4a", 0, 0.4406, 0.5102]], "relaxed_in": "r²SCAN+rVV10", "starting_structure": "a calculated one from the Open Quantum Materials Database"}, "values": {"powder_d_pm_per_V": 29.2, "largest_d_with_pump_and_harmonic_polarised_alike_pm_per_V": 59.2, "light_polarised_for_that_d": "along c", "d_pm_per_V": {"d33": -59.2, "d31": -17.8, "d32": 6.1}, "refractive_indices_for_light_polarised": {"along a": 3.283, "along b": 3.282, "along c": 3.268}, "miller_ratio_pm_per_V": 0.032}, "ground_state": {"method": "r²SCAN+rVV10", "program": "dft", "energy_above_hull_meV_per_atom": 0, "magnetic_order": "none"}, "notes_on_the_results": {"notes": ["Those differ slightly, which adds to the error of any difference between the runs, and can by itself fail a check.", "Miller's ratio is the powder's d over the cube of the mean linear susceptibility. The run bounds its own numerical error at 0.05 pm/V in an entry of d.", "Spin–orbit coupling, which this response leaves out, closes the crystal's calculated gap, and if it closes the real one these values don't hold."]}, "run_times": {"this_property": ["r²SCAN DFPT Raman tensors and χ⁽²⁾ with their ground state (10 atoms, 75 k-points, 1,152-point non-uniform k-mesh for the field's response in a reduced basis): 1.8 h on 16 vCPUs (AMD EPYC).", "r²SCAN DFPT Raman tensors and χ⁽²⁾ with their ground state (10 atoms, 196 k-points, 2,816-point k-mesh for the density and further k-points of its own for the field's response): 16 min on 32 vCPUs (AMD EPYC).", "Together these used 36 vCPU-hours."]}}